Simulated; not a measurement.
{"formula": "CoCr2O4", "space_group": "Fd-3m", "property": "relaxed structure and ground state", "method": {"name": "RPBE", "program": "dft", "in_general": "The crystal is relaxed with density functional theory in a plane-wave PAW code, using RPBE, a GGA functional, with spin. DFT starts from a learned potential's guess (PET-MAD or PET-OMat) where that lies near the starting structure, and from the starting structure too where the guess goes far. A few collinear magnetic orders are tried wherever a moment survives, and the relaxation keeps the starting symmetry unless such an order lowers it. All this is at 0 K, for perfectly ordered crystals, without zero-point energy, spin–orbit coupling, a Hubbard U or long-range dispersion forces."}, "structure": {"origin_choice": 2, "cell": {"a": 8.443}, "sites": [["Co", "8a", 0.125, 0.125, 0.125], ["Cr", "16d", 0.5, 0.5, 0.5], ["O", "32e", 0.2618, 0.2618, 0.2618]], "relaxed_in": "RPBE", "starting_structure": "a measured one from the Crystallography Open Database", "before_relaxation": {"space_group": "Fd-3m", "origin_choice": 2, "cell": {"a": 8.335}, "sites": [["Co", "8a", 0.125, 0.125, 0.125], ["Cr", "16d", 0.5, 0.5, 0.5], ["O", "32e", 0.261, 0.261, 0.261]]}}, "values": {"volume_Å3_per_atom": 10.75, "density_g_per_cm3": 5.01, "formation_energy_eV_per_atom": -1.55, "band_gap_eV": 0.84, "least_direct_gap_eV": 0.89, "magnetic_order": "ferrimagnetic", "net_spin_moment_μB_per_formula_unit": 3.0, "largest_atomic_spin_moment_μB": 2.4}, "measured": ["Measured at an unlisted temperature: a = 8.335 Å (Polyhedron, 1986; COD 9013147). The relaxed volume is 3.9% larger. In the measured cell, the relaxed fractional coordinates put every atom within 0.02 Å of its measured place."], "notes_on_the_results": {"notes": ["Relaxed CoCr₂O₄: space group Fd-3m, 14 atoms in the primitive cell, 10.75 Å³ per atom, 5.01 g/cm³", "Neighbours: Co has 4 O at 2.00 Å [CoO₄ tetrahedron]. Cr has 6 O at 2.02 Å [CrO₆ octahedron, angles 84 to 96°]. O has 1 Co at 2.00 Å and 3 Cr at 2.02 Å. The shortest Cr–Cr distance is 2.99 Å, Co–Cr 3.50 Å and Co–Co 3.66 Å.", "Formation energy: −1.550 eV per atom, from ferromagnetic hcp Co (space group P6_3/mmc), antiferromagnetic bcc Cr (space group Im-3m) and O₂ molecules.", "Magnetism: ferrimagnetic, with a net moment of 3.00 μB per formula unit (μ₀M = 0.465 T). Spins are parallel out to 2.99 Å, and opposed in all of the Co–Cr pairs at 3.50 Å and in none of the Co–Co pairs at 3.66 Å. The moments within atomic spheres, whose radii are about 0.4 of each atom's shortest bond and so grow with it, are Co −2.28, Cr 2.40, O −0.06 μB.", "This is the lowest state found from 11 collinear starts. On the structure relaxed from parallel spins, rougher runs with fewer k-points give the states these energies in meV per Co or Cr atom, by the share of pairs that are opposed: this order (none of Cr–Cr at 3.00 Å, all of Co–Cr at 3.52 Å and none of Co–Co at 3.68 Å), −115; half of Cr–Cr at 3.00 Å, 3/4 of Co–Cr at 3.52 Å and none of Co–Co at 3.68 Å, −108; 2/3 of Cr–Cr at 3.00 Å, half of Co–Cr at 3.52 Å and all of Co–Co at 3.68 Å, −92; parallel, 0. With each relaxed and with the full k-points, this state lies 118 meV per Co or Cr atom below parallel spins. The list leaves out further states, from −91 up.", "Band gap (RPBE): 0.84 eV, indirect, from a point near k = (0.79, 0.4, 0.15) to Γ. Both edges belong to the majority spin. The least direct gap within one spin is 0.89 eV, at a point near k = (0.89, 0, 0). Here k is in the reciprocal axes of the conventional cell."]}, "run_times": {"this_calculation": ["RPBE single point, 15 runs: from 2 s (14 atoms, 4×4×4 k-mesh, light settings) to 53 s (28 atoms, 32 k-points, spin-polarised, light settings) on 4 vCPUs, summing to 4.3 min.", "RPBE relaxation, 2 runs (14 atoms, 5×5×5 k-mesh, spin-polarised): 35 s (5 steps) and 58 s (4 steps) on 4 vCPUs.", "RPBE relaxation (14 atoms, 5×5×5 k-mesh, spin-polarised, 5 steps): 22 s on 16 vCPUs (Intel Xeon).", "RPBE single point with band energies, 3 runs (14 atoms, 7×7×7 k-mesh, spin-polarised): from 14 s (bands at 15 k-points) to 36 s (bands at 48 k-points) on 4 vCPUs, summing to 76 s.", "Together these used 35 vCPU-minutes."]}}